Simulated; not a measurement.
{"formula": "LaHfCuAs3", "space_group": "P2_1/m", "property": "electric field gradients and quadrupole couplings", "method": {"name": "r²SCAN", "program": "dft", "known_error": "In our tests on 74 crystals, 83 quadrupole couplings of various elements lay typically 10% from the measured ones, and within 25% four times in five, though small ones can be far off."}, "notes": ["The gradients are for atoms at rest. Vzz is the tensor's principal value of largest size. A coupling is the size of eQVzz/h, for the isotope's tabulated quadrupole moment Q (Stone, IAEA, INDC(NDS)-0833, 2021). A site's number counts its element's sites in the structure's order.", "Spin–orbit coupling is left out, which can move the gradients at and beside Hf. In our tests it moved some heavy elements' by next to nothing, and Bi's in Bi₂Se₃ by over half."], "caution": "Some of these results are doubtful; see the notes after them.", "values": {"sites": {"La": {"Vzz_1e21_V_per_m2": 5.01, "asymmetry": 0.98, "isotope": "139La", "quadrupole_coupling_size_MHz": 25.0, "highest_NQR_line_MHz": 4.79}, "Hf": {"Vzz_1e21_V_per_m2": -4.73, "asymmetry": 0.15, "isotope": "177Hf", "quadrupole_coupling_size_MHz": 385, "highest_NQR_line_MHz": 82.4}, "Cu": {"Vzz_1e21_V_per_m2": -2.12, "asymmetry": 0.88, "Vzz_axis": "at 78° to its shortest bond (to As)", "isotope": "63Cu", "quadrupole_coupling_size_MHz": 11.3, "highest_NQR_line_MHz": 6.32}, "As1": {"Vzz_1e21_V_per_m2": 5.95, "asymmetry": 0.22, "isotope": "75As", "quadrupole_coupling_size_MHz": 44.7, "highest_NQR_line_MHz": 22.5}, "As2": {"Vzz_1e21_V_per_m2": 4.55, "asymmetry": 0.17, "isotope": "75As", "quadrupole_coupling_size_MHz": 34.2, "highest_NQR_line_MHz": 17.2}, "As3": {"Vzz_1e21_V_per_m2": -12.9, "asymmetry": 0.47, "isotope": "75As", "quadrupole_coupling_size_MHz": 96.7, "highest_NQR_line_MHz": 50.0}}}, "structure": {"cell": {"a": 8.1, "b": 3.934, "c": 8.8, "beta": 105.51}, "sites": [["La", "2e", 0.1934, 0.25, 0.2401], ["Hf", "2e", 0.6732, 0.25, 0.1535], ["Cu", "2e", 0.0859, 0.25, 0.5888], ["As", "2e", 0.1058, 0.25, 0.8697], ["As", "2e", 0.5528, 0.25, 0.8322], ["As", "2e", 0.7698, 0.25, 0.4741]], "relaxed_in": "r²SCAN", "starting_structure": "a calculated one from the Alexandria database"}, "ground_state": {"method": "r²SCAN", "program": "dft", "energy_above_hull_meV_per_atom": 23, "magnetic_order": "none"}, "notes_on_the_results": {"notes": ["By Löwdin's projections, Cu's d orbitals hold 9.68 electrons, and dxy + dx²−y² − (dxz + dyz)/2 − dz² is −0.04, with z along the axis of Vzz. These counts move charge from anions to cations, so they compare only between sites with like neighbours, and to about 0.03 electron. A positive imbalance makes Vzz more positive, but uneven p orbitals, which aren't counted, often outweigh it.", "At La, Hf, As1, As2 and As3, a coarser mesh of k-points may change the gradient by up to a quarter, or by 0.04 × 10²¹ V/m² where it is small.", "Where the asymmetry is near 1, Vzz's sign and axis say little."]}, "run_times": {"this_property": ["r²SCAN single point with electric field gradients, 2 runs (12 atoms): 38 s (336 k-points) and 39 s (640 k-points) on 16 vCPUs (Intel Xeon).", "r²SCAN single point (12 atoms, 336 k-points): 34 s on 16 vCPUs (Intel Xeon).", "Together these used 30 vCPU-minutes."]}}